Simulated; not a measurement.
{"formula": "Tl5IF4", "space_group": "C2/m", "property": "band gap", "method": {"name": "HSE06, without phonons or spin–orbit coupling, but for the values that name the coupling", "program": "dft", "known_error": "In our tests on ten halides of Tl or Pb, HSE06 without spin–orbit coupling missed the measured gap by 0.3 eV on average, either way."}, "notes": ["The change that spin–orbit coupling makes to the gap is from HSE06 made self-consistent with it.", "In our tests on five halides of Tl or Pb, HSE06's gap with the coupling was 0.4 to 1.0 eV narrower than the measured one.", "Coordinates of k are in the reciprocal axes of the conventional cell."], "values": {"band_gap_eV": 2.51, "gap_type": "indirect", "valence_top_at": "Γ", "conduction_bottom_at": "zone-boundary point k = (0.5, 0.5, −0.5)", "least_direct_gap_eV": 2.55, "least_direct_gap_at": "zone-boundary point k = (0, 0, 0.5)", "band_gap_with_spin_orbit_eV": 2.16, "least_direct_gap_with_spin_orbit_eV": 2.3}, "structure": {"cell": {"a": 12.737, "b": 3.959, "c": 10.802, "beta": 117.52}, "sites": [["Tl", "2a", 0, 0, 0], ["Tl", "4i", 0.1892, 0, 0.8353], ["Tl", "4i", 0.3515, 0, 0.6397], ["I", "2c", 0, 0, 0.5], ["F", "4i", 0.2042, 0, 0.2366], ["F", "4i", 0.4541, 0, 0.1502]], "relaxed_in": "r²SCAN+rVV10", "starting_structure": "a calculated one from the Alexandria database"}, "ground_state": {"method": "r²SCAN+rVV10", "program": "dft", "energy_above_hull_meV_per_atom": 66, "band_gap_eV": 1.99, "band_gap_with_spin_orbit_eV": 1.68, "magnetic_order": "none"}, "run_times": {"this_property": ["HSE06 single point with band energies, 2 runs (10 atoms): 16 s (36 k-points, bands at 5 k-points) and 17 s (24 k-points, bands at 2 k-points) on 16 vCPUs (Intel Xeon).", "HSE06+SOC single point with band energies (10 atoms, 24 k-points, bands at 2 k-points): 2.5 min on 16 vCPUs (Intel Xeon).", "Together these used 48 vCPU-minutes."]}}